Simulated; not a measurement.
{"formula": "TlCuFeBr5", "space_group": "C2/c", "property": "Bader charges", "method": {"name": "r²SCAN+U+rVV10 (U = 2.5 eV on Fe), with Bader's analysis of the density", "program": "our DFT code", "known_error": "In our tests on over 100 crystals, our DFT code's and VASP's mean charges of an element differed by 0.01 e in the median, and by about 0.3 e at most, in perchlorates, where our DFT code's match a calculation with all the electrons."}, "notes": ["Sites are numbered by element in the order of the structure's list, and are given only where an element's atoms differ by 0.05 e or more.", "A Bader charge is not an oxidation state: in a salt it's usually smaller, and in an alloy it also counts how the atoms share the space.", "Our own script averages the atoms' charges, and gives any maximum of the density on a bond between two like atoms of a non-metal or metalloid to those atoms.", "The values leave out spin–orbit coupling.", "The remaining notes are on the crystal's structure and ground state.", "r²SCAN binds monovalent Cu in halides too weakly against divalent Cu and the metal, by 0.3 to 0.5 eV for each Cu atom in our tests against measurement. So it makes the real CuCl, CuBr and CuI unstable, and halides with less Cu too stable.", "r²SCAN+U+rVV10 can choose the wrong magnetic order, or give one to a crystal that really has none."], "caution": "The crystal's structure or ground state is in some doubt; see the notes after the results.", "values": {"mean_charges_e": {"Tl": 0.72, "Cu": 0.81, "Fe": 1.24, "Br": -0.55}, "charges_of_unlike_sites_e": {"Br1": -0.46, "Br2": -0.53, "Br3": -0.62}, "mean_basin_volumes_Å3": {"Tl": 31.2, "Cu": 12.7, "Fe": 14.0, "Br": 35.0}}, "structure": {"cell": {"a": 9.221, "b": 11.851, "c": 8.944, "beta": 107.71}, "sites": [["Tl", "4e", 0, 0.3597, 0.25], ["Cu", "4a", 0, 0, 0], ["Fe", "4e", 0, 0.6946, 0.25], ["Br", "4e", 0, 0.0768, 0.25], ["Br", "8f", 0.1253, 0.1807, 0.6101], ["Br", "8f", 0.1738, 0.4157, 0.9549]], "relaxed_in": "r²SCAN+U+rVV10 (U = 2.5 eV on Fe)", "starting_structure": "a calculated one from the Alexandria database"}, "ground_state": {"method": "r²SCAN+U+rVV10", "program": "our DFT code", "energy_above_hull_meV_per_atom": 65, "magnetic_order": "ferromagnetic", "kind_of_order_is_decided_in_this_method": false}, "notes_on_the_results": {"notes": ["The remaining notes are on the crystal's structure and ground state.", "The magnetic order is undecided, since the lowest states are too close to rank with confidence.", "The gap depends on the order: in r²SCAN+U+rVV10 and on the same k-points, another state, with opposed spins and no net moment, has a gap that is 0.14 eV wider.", "The crystal has moments on Cu, which has no U, and in our tests on such compounds the gap in r²SCAN+U+rVV10 was typically a third of HSE06's."]}, "run_times": {"this_property": ["Our DFT code, r²SCAN+U+rVV10 single point with Bader charges (16 atoms, 128 k-points, spin-polarised): 2.1 min on 16 vCPUs (Intel Xeon)."]}}